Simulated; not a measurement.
{"formula": "Ba2Sr3Mg2", "space_group": "Cmmm", "property": "plasma frequency and Fermi velocity", "method": {"name": "r²SCAN", "program": "The DFT code and BoltzTraP2 26.3.1", "known_error": "In our tests on 28 metals, its plasma frequencies missed the measured ones by 13% in the median and were mostly too high, most of all in the magnets Fe and FeSn, at 1.7 and 2.6 times the measured."}, "notes": ["BoltzTraP2 interpolated the bands from 824 irreducible k-points. The sums over the Fermi surface are at 300 K, without spin–orbit coupling. The plasma frequency is Drude's, unscreened. All electrons are taken to have one mean free path λ, which isn't calculated. Correlations that make electrons heavier are left out.", "These are the figures of the magnetic order that is given, and can change much with that order."], "structure": {"cell": {"a": 4.316, "b": 37.488, "c": 4.226}, "sites": [["Ba", "4i", 0, 0.1968, 0], ["Sr", "2c", 0.5, 0, 0.5], ["Sr", "4i", 0, 0.0835, 0], ["Mg", "4j", 0, 0.3634, 0.5]], "relaxed_in": "r²SCAN", "starting_structure": "a calculated one from the Alexandria database"}, "values": {"plasma_frequency_eV": 2.13, "rms_fermi_velocity_1e5_m_per_s": 3.71, "resistivity_times_mean_free_path_1e-16_ohm_m2": 44.3, "lowest_plasma_frequency_eV": 1.08, "highest_plasma_frequency_eV": 2.55, "resistivity_times_mean_free_path_along_best_axis_1e-16_ohm_m2": 32.4, "resistivity_times_mean_free_path_along_worst_axis_1e-16_ohm_m2": 144}, "ground_state": {"method": "r²SCAN", "program": "dft", "energy_above_hull_meV_per_atom": null, "magnetic_order": "antiferromagnetic"}, "notes_on_the_results": {"notes": ["The plasma frequency is 2.55 eV along a, 2.45 along c and 1.08 along b, with a root mean square of 2.13. On their own k-mesh, these sums have 0.62 states per eV and atom at the Fermi level.", "The resistivity times λ is 32.4 × 10⁻¹⁶ Ω m² along a, 33.5 along c and 144 along b, with a harmonic mean of 44.3.", "The remaining notes are on the crystal's structure and ground state.", "The spin density's absolute value adds up to 1.88 μB per formula unit, and the moments within atomic spheres, without their signs, to 0.10. Before it's relaxed, this state lies 8.9 meV per atom below the one without spin. DFT often gives a metal weak moments that the real one lacks, so this one's may not be real.", "The energy above the hull has no value, since the competing phases weren't searched for spins that no one atom holds, which could lower them too."]}, "run_times": {"this_property": ["r²SCAN single point with band energies, 6 runs (7 atoms, 252 k-points, spin-polarised): from 3.9 min (bands at 308 k-points) to 12 min (bands at 320 k-points) on 4 vCPUs (Intel Xeon), summing to 45 min.", "r²SCAN single point with band energies (7 atoms, 252 k-points, bands at 824 k-points, spin-polarised): 2.7 min on 16 vCPUs (Intel Xeon).", "BoltzTraP2, band interpolation and Boltzmann transport, 4 runs (7 atoms, 14 bands): from 5 s (50 irreducible k-points) to 10 s (308 irreducible k-points) on 4 vCPUs, summing to 30 s.", "Together these used 3.8 vCPU-hours."]}}